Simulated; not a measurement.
{"formula": "BaMnB2O5", "space_group": "P2_1/c", "property": "relaxed structure and formation energy", "method": {"name": "r²SCAN+U (U = 1.7 eV on Mn)", "program": "dft", "known_error": "On oxides and halides with a U in our tests, it missed measured formation enthalpies by 0.03 eV per atom and volumes by 1% on average. Its competing phases and elements may have used any of our builds. Put on one zero, their energies agreed within 0.13 meV per atom in nine of ten, but about one magnetic run in fifty ended in another state."}, "notes": ["A learned potential took the relaxation's first steps, and DFT finished it. No distortion of lower symmetry was looked for, except any that an order of spins or orbitals brings, so the crystal may be unstable against one.", "The hull is built from a list of measured and predicted phases of these elements, in the same method. Most of those were relaxed by a learned potential and then loosely by DFT, which in a few left the potential's cell as it was.", "The energies of the metals with a U, and of O₂, F₂ and Cl₂, each have a shift that is fitted to measured formation enthalpies.", "A label such as B1 counts that element's sites, in the structure's order.", "The formation energy is relative to bcc Ba, Mn's fitted energy, α-rhombohedral B and O₂'s fitted energy.", "Our list of phases has no other structure of this formula, so none was compared.", "In our tests on oxides of divalent Mn or Ni, the gap in r²SCAN with a U was mostly too narrow, by up to 1.8 eV.", "r²SCAN+U can choose the wrong magnetic order, or give one to a crystal that really has none."], "structure": {"cell": {"a": 8.294, "b": 8.668, "c": 6.524, "beta": 92.74}, "sites": [["Ba", "4e", 0.1493, 0.0804, 0.224], ["Mn", "4e", 0.4681, 0.6882, 0.4702], ["B", "4e", 0.1792, 0.7171, 0.146], ["B", "4e", 0.2955, 0.0509, 0.6985], ["O", "4e", 0.0455, 0.7019, 0.594], ["O", "4e", 0.1737, 0.5538, 0.1233], ["O", "4e", 0.3232, 0.7183, 0.7188], ["O", "4e", 0.3305, 0.1693, 0.5724], ["O", "4e", 0.3608, 0.0299, 0.8906]], "relaxed_in": "r²SCAN+U (U = 1.7 eV on Mn)", "before_relaxation": {"source": "a calculated one from the Materials Cloud three-dimensional crystals database, as copied in the data set Massive Atomic Diversity", "space_group": "P2_1/c", "cell": {"a": 8.201, "b": 8.612, "c": 6.478, "beta": 92.35}, "sites": [["Ba", "4e", 0.1512, 0.0804, 0.2235], ["Mn", "4e", 0.4687, 0.6877, 0.4708], ["B", "4e", 0.1781, 0.7181, 0.1441], ["B", "4e", 0.2962, 0.0507, 0.6975], ["O", "4e", 0.0428, 0.7, 0.5918], ["O", "4e", 0.1726, 0.5535, 0.1207], ["O", "4e", 0.3236, 0.7168, 0.719], ["O", "4e", 0.3328, 0.1708, 0.5712], ["O", "4e", 0.3617, 0.0281, 0.8914]]}}, "values": {"formation_energy_eV_per_atom": -2.778, "energy_above_hull_meV_per_atom": 0, "band_gap_eV": 3.24, "gap_is_direct": false, "least_direct_gap_eV": 3.26, "density_g_per_cm3": 4.17, "volume_Å3_per_atom": 13.01, "magnetic_order": "antiferromagnetic", "kind_of_order_is_decided_in_this_method": true, "net_moment_μB_per_formula_unit": 0.0, "dimensions_of_bonding": 3, "is_polar": false, "nearest_neighbours_Å": {"B–O": 1.34, "Mn–O": 2.08, "Ba–O": 2.72}, "neighbours": {"Ba": "9 O at 2.72 to 2.96 Å", "Mn": "5 O at 2.08 to 2.15 Å [MnO₅ square pyramid]", "B1 and B2": "3 O at 1.34 to 1.43 Å", "O1": "1 B at 1.34 Å and 3 Ba (1 at 2.72, 1 at 2.78 and 1 at 2.79 Å)", "O2": "2 B at 1.42 and 1.43 Å (125° apart) and 2 Ba at 2.85 and 2.91 Å", "O3 and O5": "1 B at 1.35 to 1.38 Å, 2 Mn at 2.08 to 2.15 Å and 1 Ba at 2.89 to 2.96 Å", "O4": "1 B at 1.35 Å, 1 Mn at 2.11 Å (B–O–Mn 136°) and 2 Ba at 2.77 and 2.84 Å"}, "shortest_distances_of_other_pairs_Å": {"Ba–B": 3.13, "Mn–Mn": 3.33, "Ba–Mn": 3.6, "Ba–Ba": 3.99}, "lowest_mixture_of_other_formulas": [{"formula": "Ba2Mn(BO3)2", "space_group": "C2/m", "share_of_atoms": 0.407, "formation_energy_eV_per_atom": -2.898, "structure_is_from": "OQMD"}, {"formula": "Ba2MnB6O12", "space_group": "R-3", "share_of_atoms": 0.389, "formation_energy_eV_per_atom": -2.846}, {"formula": "Mn3(BO3)2", "space_group": "Pnnm", "share_of_atoms": 0.204, "formation_energy_eV_per_atom": -2.359}], "energy_above_that_mixture_meV_per_atom": -10}, "notes_on_the_results": {"notes": ["Through its 9 O, Ba shares edges with 4 Ba, 2 Mn and 3 B, and corners with 2 Ba, 2 Mn and 5 B. Through its 5 O, Mn shares edges with 2 Ba and 1 Mn, and corners with 2 Ba, 2 Mn (Mn–O–Mn 109°) and 5 B. Through its 3 O, B1 shares edges with 2 Ba, and corners with 2 Ba, 2 Mn and 1 B (B–O–B 125°). Through its 3 O, B2 shares an edge with 1 Ba, and corners with 3 Ba, 3 Mn and 1 B (B–O–B 125°).", "The relaxed crystal is itself among the listed phases, one from OQMD.", "Occupations of the d shells' natural orbitals, out of 1 for each spin, with U = 1.7 eV on Mn: Mn, majority 1.00 × 2, 0.99 × 2, 0.98 and minority 0.10, 0.07, 0.04, 0.03, 0.02.", "The band gap is indirect, from the zone-boundary point k = (0.5, 0.5, 0) to Γ. The least direct gap lies at Γ. Here k is in the reciprocal axes of the conventional cell."]}, "run_times": {"relaxation_and_ground_state": ["The learned potential PET-OMat, first guess at the structure, which DFT may not use (36 atoms): 16 s on 4 vCPUs (AMD EPYC).", "r²SCAN+U single point, 18 runs (spin-polarised): from 10 s (36 atoms, 24 k-points, light settings) to 42 s (36 atoms, 90 k-points) on 16 vCPUs (AMD EPYC), summing to 5.9 min.", "r²SCAN+U relaxation, 2 runs (36 atoms, 24 k-points, spin-polarised): 20 s (6 steps) and 25 s (5 steps) on 16 vCPUs (AMD EPYC).", "r²SCAN+U single point with band energies, 2 runs (36 atoms, 90 k-points, spin-polarised): 55 s (bands at 30 k-points) and 81 s (bands at 107 k-points) on 16 vCPUs (AMD EPYC).", "Together these used 2.4 vCPU-hours."]}}